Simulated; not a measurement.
{"formula": "V2F7", "space_group": "P2_1", "property": "Bader charges", "method": {"name": "r²SCAN+U (U = 1 eV on V), with Bader's analysis of the density", "program": "our DFT code", "known_error": "In our tests on over 100 crystals, our DFT code's and VASP's mean charges of an element differed by 0.01 e in the median, and by about 0.3 e at most, in perchlorates, where our DFT code's match a calculation with all the electrons."}, "notes": ["Sites are numbered by element in the order of the structure's list, and are given only where an element's atoms differ by 0.05 e or more.", "A Bader charge is not an oxidation state: in a salt it's usually smaller, and in an alloy it also counts how the atoms share the space.", "Our own script averages the atoms' charges, and gives any maximum of the density on a bond between two like atoms of a non-metal or metalloid to those atoms.", "The remaining notes are on the crystal's structure and ground state.", "In our tests on five chlorides and bromides, the gap in r²SCAN with a U was up to 1.5 eV too narrow. We have tested no fluoride, whose gap may be several eV too narrow.", "r²SCAN+U can choose the wrong magnetic order, or give one to a crystal that really has none."], "caution": "The crystal's structure or ground state is in some doubt; see the notes after the results.", "structure": {"cell": {"a": 7.679, "b": 4.674, "c": 14.32, "beta": 97.37}, "sites": [["V", "2a", 0.082, -0.0031, 0.0995], ["V", "2a", 0.1964, 0.4995, 0.2909], ["V", "2a", 0.3154, -0.0061, 0.4828], ["V", "2a", 0.3295, 0.5, 0.9624], ["F", "2a", -0.0102, 0.1926, 0.694], ["F", "2a", 0.0603, 0.2343, 0.2113], ["F", "2a", 0.1006, 0.7356, 0.9847], ["F", "2a", 0.1318, 0.2986, 0.8883], ["F", "2a", 0.1795, 0.2641, 0.3997], ["F", "2a", 0.2155, 0.7322, 0.1777], ["F", "2a", 0.135, 0.7821, 0.4932], ["F", "2a", 0.2556, 0.2435, 0.0642], ["F", "2a", 0.3364, 0.7829, 0.3671], ["F", "2a", 0.3879, 0.3333, 0.2693], ["F", "2a", 0.3168, 0.2109, 0.5786], ["F", "2a", 0.3632, 0.712, 0.8649], ["F", "2a", 0.5264, 0.2186, 0.455], ["F", "2a", 0.4774, 0.7265, 0.051]], "relaxed_in": "r²SCAN+U (U = 1 eV on V)", "starting_structure": "a calculated one from the Materials Project"}, "values": {"mean_charges_e": {"V": 2.28, "F": -0.65}, "charges_of_unlike_sites_e": {"V1": 2.13, "V2": 2.43, "V3": 2.43, "V4": 2.12, "F1": -0.54, "F2": -0.69, "F3": -0.77, "F4": -0.7, "F5": -0.68, "F6": -0.69, "F7": -0.54, "F8": -0.72, "F9": -0.69, "F10": -0.54, "F11": -0.51, "F12": -0.62, "F13": -0.69, "F14": -0.72}, "mean_basin_volumes_Å3": {"V": 7.4, "F": 14.2}}, "ground_state": {"method": "r²SCAN+U", "program": "our DFT code", "energy_above_hull_meV_per_atom": 66, "magnetic_order": "antiferromagnetic"}, "notes_on_the_results": {"notes": ["The basins leave out 10% of the cell, where the density is under 0.001 electrons per bohr³.", "The remaining notes are on the crystal's structure and ground state.", "The crystal's relaxation moved far from the starting structure.", "Another structure of this formula, one from the Materials Project in space group Imma, lies 60 meV per atom below the crystal."]}, "run_times": {"this_property": ["Our DFT code, r²SCAN+U single point with Bader charges (72 atoms, 40 k-points, spin-polarised): 28 min on 16 vCPUs (Intel Xeon)."]}}